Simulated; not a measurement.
{"formula": "YScHf", "space_group": "Cmcm", "property": "optical response and colour of a metal", "method": {"name": "r²SCAN", "program": "dft", "known_error": "In our tests on 21 metals, its reflectance near 633 nm missed the measured one by 4 percentage points in the median, but by 19 to 28 in copper, TiN and AuAl₂, and in an earlier test by 38 in VN."}, "notes": ["The spectrum is that of independent particles, without local fields or spin–orbit coupling. The free electrons' damping isn't calculated, but taken as 0.1 eV. The transitions between bands are smeared by 0.1 eV, and their lifetimes, which would smooth peaks and dips, are left out.", "A reflectance is a flat surface's at normal incidence, and the colour is that of its mirror reflection in daylight. They and ε are means over polarisations. The film is free-standing and has that mean ε, and the sunlight is AM1.5G. The sphere is far smaller than the wavelength, and a value for a range is a mean over photon energy. The dip is the lowest clear local minimum from 390 to 750 nm, and its place is only rough.", "The lowest plasmon is taken as the first energy at which ε₁ rises through zero with an ε₂ under 2, or under 5 if that zero is sharp. The strongest peak of energy loss can lie far higher. Over 8 eV ε₁ often grazes zero, so the plasmon can be many eV wide, and another zero could have counted. Its energy hasn't been tested against measurement."], "structure": {"cell": {"a": 3.27, "b": 19.096, "c": 5.075}, "sites": [["Y", "4c", 0, 0.1999, 0.25], ["Sc", "4c", 0, 0.395, 0.25], ["Hf", "4c", 0, 0.0351, 0.25]], "relaxed_in": "r²SCAN", "starting_structure": "a calculated one from the Alexandria database"}, "values": {"unscreened_plasma_energy_of_free_electrons_eV": 2.77, "least_unscreened_plasma_energy_over_polarisations_eV": 1.91, "polarisation_of_plasmon_and_onset": "along c", "lowest_plasmon_eV": 14.36, "interband_onset_eV": null, "reflectance_percent": {"450 nm": 56, "550 nm": 53, "633 nm": 54, "650 nm": 53}, "permittivity_at_633_nm": {"ε1": 0.92, "ε2": 21}, "dip_in_reflectance": {"wavelength_nm": 700, "reflectance_percent": 53}, "interband_ε2": {"0.5 eV": 53, "0.75 eV": 40, "1 eV": 30, "1.25 eV": 29, "1.5 eV": 22, "2 eV": 21, "3 eV": 12, "5 eV": 5.3}, "colour_CIELAB": {"L*": 78, "a*": 0, "b*": -2, "C*": 2}, "sunlight_absorbed_by_an_opaque_piece_percent": 43, "daylight_through_a_10_nm_film_percent": 23, "width_of_hyperbolic_range_eV": 0.0, "absorption_of_a_small_sphere_in_water_um2_per_um3": {"400 to 700 nm": 16, "700 to 1350 nm": 5.6}, "mean_interband_ε2_from_800_to_2500_nm": 33}, "ground_state": {"method": "r²SCAN", "program": "dft", "energy_above_hull_meV_per_atom": 109, "magnetic_order": "none"}, "notes_on_the_results": {"notes": ["The free electrons' plasma energy is 2.77 eV (3.1 along a, 1.9 along b and 3.2 along c). The plasmon is given for light polarised along c, where the crystal conducts best. That polarisation's ε₁ first rises through zero at 0.68 eV, but with an ε₂ of 43 that is too damped to count as a plasmon. The lowest zero that is sharp, or has little loss, is the plasmon at 14.36 eV. By axis, the lowest plasmons are: 7.09 eV (a zero at 0.54 eV is too damped) along a, none under 8 eV (a zero at 0.12 eV is too damped) along b and none under 8 eV (a zero at 0.68 eV is too damped) along c.", "For light polarised along c, the ε₂ of the transitions between bands is already over 1 at 0.3 eV, the lowest energy that is looked at, so no onset is given. A clear window, in which it stays under 1 just above the plasmon, is looked for only where the plasmon lies under 5 eV.", "At 633 nm, depending on the polarisation, it reflects 55% along a, 51% along b and 55% along c, a contrast of 4 points.", "The absorption of a small sphere of it in water has no strong, clear peak between 0.5 and 5 eV, but rises to 97 μm² per μm³ by 5 eV. The sphere's plasmon needs ε₁ near −3.5 and a small ε₂.", "From 7.10 eV to 8 eV, the highest that is looked at, ε₁ is negative for one polarisation and positive for another, and that is the widest of several such stretches. But to count as hyperbolic it has to be larger in size than ε₂ in both, and no such range is 0.05 eV wide. Within that stretch it comes nearest at 7.72 eV, where ε is 0.40 + 2.6i along a, −0.60 + 2.6i along b and 0.74 + 3.3i along c."]}, "run_times": {"this_property": ["r²SCAN single point with independent-particle optics (6 atoms, 450 k-points, 225-point k-mesh for the optics, 124 bands, k·p interpolation between the k-points): 57 s on 4 vCPUs (AMD EPYC)."]}}